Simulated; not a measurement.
{"formula": "Y2Nb3Si4", "space_group": "P4_12_12", "property": "plasma frequency and Fermi velocity", "method": {"name": "r²SCAN", "program": "The DFT code and BoltzTraP2 26.3.1", "known_error": "In our tests on 28 metals, its plasma frequencies missed the measured ones by 13% in the median and were mostly too high, most of all in the magnets Fe and FeSn, at 1.7 and 2.6 times the measured."}, "notes": ["BoltzTraP2 interpolated the bands from 105 irreducible k-points. The sums over the Fermi surface are at 300 K, without spin–orbit coupling. The plasma frequency is Drude's, unscreened. All electrons are taken to have one mean free path λ, which isn't calculated. Correlations that make electrons heavier are left out."], "structure": {"cell": {"a": 7.054, "c": 13.047}, "sites": [["Y", "8b", 0.001, 0.3413, 0.0327], ["Nb", "4a", 0.6722, 0.6722, 0], ["Nb", "8b", 0.0087, 0.1523, 0.6263], ["Si", "8b", 0.047, 0.7068, 0.9373], ["Si", "8b", 0.134, 0.2044, 0.817]], "relaxed_in": "r²SCAN", "starting_structure": "a calculated one from the Materials Cloud three-dimensional crystals database, as copied in the data set Massive Atomic Diversity"}, "values": {"plasma_frequency_eV": 1.75, "rms_fermi_velocity_1e5_m_per_s": 2.44, "resistivity_times_mean_free_path_1e-16_ohm_m2": 42.3, "lowest_plasma_frequency_eV": 1.3, "highest_plasma_frequency_eV": 1.94, "resistivity_times_mean_free_path_along_best_axis_1e-16_ohm_m2": 36.5, "resistivity_times_mean_free_path_along_worst_axis_1e-16_ohm_m2": 62.0}, "ground_state": {"method": "r²SCAN", "program": "dft", "energy_above_hull_meV_per_atom": 0, "magnetic_order": "none"}, "notes_on_the_results": {"notes": ["The plasma frequency is 1.94 eV in the ab plane and 1.30 along c, with a root mean square of 1.75. On their own k-mesh, these sums have 0.36 states per eV and atom at the Fermi level.", "The resistivity times λ is 36.5 × 10⁻¹⁶ Ω m² in the ab plane and 62.0 along c, with a harmonic mean of 42.3."]}, "run_times": {"this_property": ["r²SCAN single point with band energies, 5 runs (36 atoms, 64 k-points): from 31 s (bands at 24 k-points) to 3.8 min (bands at 320 k-points) on 16 vCPUs (AMD EPYC), summing to 9.2 min.", "BoltzTraP2, band interpolation and Boltzmann transport, 3 runs (36 atoms, 10 bands): from 2 s (24 irreducible k-points) to 3 s (105 irreducible k-points) on 4 vCPUs, summing to 7 s.", "Together these used 2.5 vCPU-hours."]}}